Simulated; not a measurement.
{"formula": "Ba6AgIn2N", "space_group": "P2_1/c", "property": "magnetic ground state among collinear orders", "method": {"name": "r²SCAN", "program": "dft", "known_error": "On metals with no moment on V to Ni or in an f shell in our tests, it told rightly whether a magnet has a net moment or is an antiferromagnet in 4 of 7, gave moments to 7 of 18 that have no magnetic order, and made weak magnets' moments several times too large. Its competing phases and elements may have used any of our builds. Put on one zero, their energies agreed within 0.13 meV per atom in nine of ten, but about one magnetic run in fifty ended in another state."}, "notes": ["The moments are spins alone, and a site's is that within a sphere whose radius is about 0.4 of its atom's shortest bond.", "r²SCAN can give a metal moments that are too large, or that the real one lacks, and can choose the wrong order."], "caution": "Some of these results are doubtful; see the notes after them.", "structure": {"cell": {"a": 8.136, "b": 8.531, "c": 14.193, "beta": 124.37}, "sites": [["Ba", "4e", 0.1732, 0.1743, 0.4539], ["Ba", "4e", 0.287, 0.7212, 0.4567], ["Ba", "4e", 0.3611, 0.0182, 0.2742], ["Ag", "2a", 0, 0, 0], ["In", "4e", 0.2286, 0.0687, 0.7515], ["N", "2d", 0.5, 0, 0.5]], "relaxed_in": "r²SCAN", "starting_structure": "a calculated one from the Alexandria database"}, "values": {"magnetic_order": "ferromagnetic", "kind_of_order_is_decided_in_this_method": true, "net_moment_μB_per_formula_unit": 2.0, "magnetisation_T": 0.057, "site_moments_μB": {"In": 0.36}, "spin_polarisation_at_fermi_level_percent": -95, "whole_band_gap_of_the_insulating_spin_eV": 0.3, "list_of_orders": [{"order": "parallel spins", "energy_meV_per_magnetic_atom": 0}, {"order": "spins opposed in 1/4 of the In–In pairs at 5.64 Å and none at 5.96 Å", "energy_meV_per_magnetic_atom": 19.7}, {"order": "spins opposed in all of the In–In pairs at 5.64 Å and all at 5.96 Å (0.2 μB on In)", "energy_meV_per_magnetic_atom": 30}, {"order": "spins opposed in half of the In–In pairs at 5.64 Å and all at 5.96 Å (0.2 μB on In)", "energy_meV_per_magnetic_atom": 31}]}, "ground_state": {"method": "r²SCAN", "program": "dft", "energy_above_hull_meV_per_atom": 55}, "notes_on_the_results": {"notes": ["By their coarse meshes of k-points, the list's energies can be several meV off.", "The polarisation is averaged over about 0.1 eV, and is negative since it favours the minority spin.", "This is the lowest state found from 14 collinear starts. The list's distances and energies, per In, are from rougher runs with fewer k-points, on the structure relaxed from parallel spins. With the two compared states relaxed and with the full k-points, the best other state of short period (spins opposed in all of the pairs at 5.64 Å and all at 5.96 Å) lies 19.9 meV per In higher. An order that turns over less often, as with two layers up and two down, or unevenly, as with one spin in four, lies closer to parallel spins, at +16.2 meV per In with the full k-points, but isn't counted as the best other state. The list leaves out further states, from +33 up.", "The best other state, which lay at +30 meV per In in the rougher runs, has relaxed into a structure that differs from the ground state's by a strain of up to 1.6% and shifts of up to 0.05 Å. A start with parallel spins that is relaxed from there reaches no clearly lower form.", "It is a half-metal, with its gap in the majority spin. The polarisation's average reaches an edge of that gap, so the polarisation isn't a half-metal's 100% in the other spin, and the crystal may only be near one."]}}